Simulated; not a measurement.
{"formula": "Hf(SO4)2·4H2O", "space_group": "Fddd", "property": "lattice thermal conductivity", "of": {"temperature_K": 300}, "method": {"name": "the phonons' Boltzmann equation by relaxation times, with three-phonon and isotope scattering, and wave-like tunnelling between branches, on forces from r²SCAN+rVV10", "program": "The DFT code and phono3py 4.13, with our own scripts for the force constants", "known_error": "In our tests near 300 K, some in PBEsol, crystals that were too anharmonic for this method or had imaginary modes came out at 0.3 to 4 times the measured value."}, "notes": ["Hydrogen's zero-point motion is large, and its effect on the force constants is left out. An element's sites are numbered in the order in which the structure lists them.", "Wavevectors q are in the reciprocal axes of the conventional cell.", "The values leave out spin–orbit coupling.", "The remaining notes are on the crystal's structure and ground state.", "The gap in r²SCAN+rVV10 is typically 20 to 30% too narrow, by our tests."], "caution": "Some of these results are doubtful; see the notes after them.", "structure": {"origin_choice": 2, "cell": {"a": 5.398, "b": 11.646, "c": 25.744}, "sites": [["Hf", "8a", 0.125, 0.125, 0.125], ["H", "32h", 0.0644, 0.2465, 0.9418], ["H", "32h", 0.1168, 0.3562, 0.2751], ["S", "16g", 0.125, 0.125, 0.4315], ["O", "32h", 0.0949, 0.3195, 0.3094], ["O", "32h", 0.0956, 0.0235, 0.8528], ["O", "32h", 0.0967, 0.3564, 0.7135]], "relaxed_in": "r²SCAN+rVV10", "starting_structure": "a measured one from the Crystallography Open Database"}, "values": {"conductivity_W_per_m_K": null}, "ground_state": {"method": "r²SCAN+rVV10", "program": "dft", "energy_above_hull_meV_per_atom": 0, "magnetic_order": "none"}, "notes_on_the_results": {"notes": ["The conductivity isn't settled, since the fitted force constants give imaginary phonons, among them one of 16i cm⁻¹ at q = (1/6, 1, 1) (in the Brillouin zone of Fddd), with 62% of its kinetic energy on O (27% on O2 and 20% on O1) and 29% on Hf, which may be the fit's error or a real instability.", "With the imaginary modes simply left out, phono3py gives 1.9 W/(m K) at 300 K, as a mean over directions, with principal values from 1.6 to 2.2. That is by relaxation times and tunnelling, and without four-phonon scattering. It may be far off, and counts as no value. In our test in DFT, five real crystals with modes of up to 110i cm⁻¹ came out at 0.3 to 1.9 times their measured conductivities.", "In its harmonic spectrum, by frozen waves, a mode at Γ or on the zone's boundary is too soft, beside the calculation's noise, to be sure of its frequency or that it's real."]}, "run_times": {"this_property": ["Drawing of randomly displaced supercells: 5 s on 4 vCPUs (AMD EPYC).", "r²SCAN+rVV10 single point, 40 runs: from 9 s (138 atoms, 2 k-points) to 42 s (230 atoms, 6 k-points) on 16 vCPUs (AMD EPYC), summing to 12 min.", "r²SCAN DFPT permittivity and Born charges with their ground state (46 atoms, 30 k-points, further k-points of its own for the field's response): 21 s on 16 vCPUs (AMD EPYC).", "phono3py, harmonic phonons, after a fit of force constants to given forces (46 atoms, 180 q-points): 5.6 min on 16 vCPUs (AMD EPYC).", "phono3py, phonon Boltzmann transport by relaxation times with three-phonon scattering, after a fit of force constants to given forces (46 atoms, 180 q-points): 24 min on 16 vCPUs (AMD EPYC).", "Together these used 11 vCPU-hours."]}}